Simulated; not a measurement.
{"formula": "MgCdTeSe", "space_group": "I2_12_12_1", "property": "band gap", "method": {"name": "HSE06, without phonons or spin–orbit coupling, but for the values that name the coupling", "program": "dft", "known_error": "In our tests on 150 semiconductors to which it gave 1 to 4 eV, HSE06 missed the measured gap by 0.3 eV on average, and was up to about 1 eV too narrow in ionic ones."}, "notes": ["The change that spin–orbit coupling makes to the gap is from HSE06 made self-consistent with it.", "In our tests on 16 gaps under 4 eV, HSE06 with the coupling was 0.2 eV narrower than measured on average, and it can be 1 eV narrower in an ionic crystal."], "structure": {"cell": {"a": 6.252, "b": 6.256, "c": 12.446}, "sites": [["Mg", "4c", 0, 0.25, 0.1389], ["Cd", "4c", 0, 0.25, 0.631], ["Te", "4b", 0.25, 0.0126, 0], ["Se", "4a", 0.757, 0, 0.25]], "relaxed_in": "r²SCAN+rVV10", "starting_structure": "a calculated one from the Open Quantum Materials Database"}, "values": {"band_gap_eV": 2.18, "gap_type": "direct", "valence_top_at": "Γ", "conduction_bottom_at": "Γ", "least_direct_gap_eV": 2.18, "band_gap_with_spin_orbit_eV": 1.94, "least_direct_gap_with_spin_orbit_eV": 1.94}, "ground_state": {"method": "r²SCAN+rVV10", "program": "dft", "energy_above_hull_meV_per_atom": 83, "band_gap_eV": 1.8, "band_gap_with_spin_orbit_eV": 1.58, "magnetic_order": "none"}, "run_times": {"this_property": ["HSE06 single point with band energies (8 atoms, 48 k-points, bands at 2 k-points): 28 s on 16 vCPUs (AMD EPYC).", "HSE06 single point (8 atoms, 16 k-points): 11 s on 16 vCPUs (AMD EPYC).", "HSE06+SOC single point (8 atoms, 16 k-points): 52 s on 16 vCPUs (AMD EPYC).", "Together these used 24 vCPU-minutes."]}}